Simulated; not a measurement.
{"material": "amorphous SiO₂/largely crystalline HfO₂ with an oxide layer of 50% Ga and 50% Zr", "family": "dipole layers between amorphous silica and largely crystalline hafnia", "design": {"dopant": "Zr", "codopant": "Ga", "share": 50}, "added_cations_1e14_per_cm2": {"Ga": 3.63, "Zr": 3.63}, "method": "Learned potentials made this structure. NEP89 quenched the two films, and PET-MAD relaxed them, and then, with every mass set to 25 u, melted the middle of the stack at 5000 K, held it at 3200 K for 4.5 ps, cooled it to 1400 K in 9 ps and then to 100 K, and relaxed it. r²SCAN at 500 eV (PAW, Γ point, dipole correction) then relaxed it for up to 12 steps, towards 0.12 eV/Å. Atoms tagged 0 stayed where the potentials put them, and those tagged 2 moved as one body. The undoped stacks' and crystalline oxides' values were calculated beforehand in the DFT code, with the same PAW files. A threshold shift is the vacuum step of a blank, which is the same stack with a layer of HfO₂, less this stack's.", "check_against_measurements": "This method missed its check: for six elements, differences between mean shifts were 0.32 V off, where 0.25 was allowed and predicting no change gives 0.44. That supports a large change's direction, and not its size. The other quantities are unchecked. No measured shift was compared for Ga. No measured shift was compared for Zr.", "limits": "There is no silicon channel, gate metal or fixed charge, and the layer was put at the interface by hand. The potentials have no explicit long-range electrostatics. PET-MAD's energies favour large dipoles more than r²SCAN's do, so it probably exaggerates differences between layers. The slab's free faces can set its gap. The melt's height is fixed by an assumed volume for each oxide, which the added thickness mostly repeats.", "note": "This is one small glass. Its step scatters from glass to glass by 0.6 to 1.2 V, depending on the layer, so only the mean of many is a prediction. A state's shares are as the DFT code divides it among the atoms, and another division would give other shares.", "zero_of_the_shifts": "The blank only adds HfO₂ to HfO₂, which should shift nothing, yet its vacuum step lies 0.26 ± 0.05 V from that of the stack with no layer, for an unknown cause. So the zero of these shifts is unsure by about that much, and those from the blank were mostly more negative than the measured ones.", "threshold_shift_of_all_cells_V": {"mean": 0.006, "standard_error": 0.062, "cells": 125, "mean_from_the_stack_with_no_layer": 0.278}, "r2SCAN": {"vacuum_step_hafnia_less_silica_eV": -1.652, "slab_gap_eV": 4.004, "highest_filled_state_shares": {"O": 0.95, "Si": 0.03, "Hf": 0.01, "Ga": 0.0, "Zr": 0.01}, "lowest_empty_state_shares": {"O": 0.38, "Si": 0.0, "Hf": 0.61, "Ga": 0.0, "Zr": 0.01}, "threshold_shift_V": 1.105, "largest_force_left_eV_per_angstrom": 0.083, "dopants": {"Ga": {"effective_coordination_number": 4.17, "oxygen_bond_angstrom": 1.872, "share_of_its_oxygens_on_Si": 0.13, "share_of_its_oxygens_on_Hf": 0.73}, "Zr": {"effective_coordination_number": 5.75, "oxygen_bond_angstrom": 2.104, "share_of_its_oxygens_on_Si": 0.22, "share_of_its_oxygens_on_Hf": 0.61}}, "Si_O_Si_bridges": 43, "oxygens_on_one_Si": 10, "O_O_bonds": 0}, "structure_from_the_learned_potentials": {"cell_angstrom": [10.5, 10.5, 29.0], "elements": "O O Si Si O O O O O Si O O O Si Si Si O O Si O Si O O Si O Si O Si O O O O O O O Si Si O Si O Si Si Si O O O Si Si O Si O O O O Si O O Si O O O O O O Si O O O O O Si O Hf O O O O Hf Hf Hf O O O O O Hf O Hf O Hf O O O O Hf Hf O O Hf O O O Hf Hf Hf O O O O Hf O O Hf O O Hf Hf O O O O O O O O Hf O Hf O O O O Hf O O O Hf Hf O Hf O O Hf O O O O O Ga Ga O Zr Ga O O O O O Ga Zr O O O Zr O Zr", "tags": "0101110001010011111010110011101101100000001000010100000110111011010100112212122211112121211122221212111212221122211211221221111211121221222112121111111111111111111111", "positions_angstrom": [[4.548, 9.423, 6.288], [9.912, 3.51, 9.31], [1.286, 8.733, 8.897], [0.741, 2.639, 9.697], [3.843, 5.281, 17.795], [3.573, 1.126, 10.794], [8.358, 1.677, 8.458], [8.595, 7.397, 7.751], [8.01, 4.345, 7.563], [4.348, 6.549, 10.283], [7.079, 8.586, 5.798], [0.655, 1.706, 10.989], [4.397, 6.359, 8.675], [4.321, 5.8, 7.178], [5.549, 8.709, 12.071], [3.421, 0.582, 12.322], [8.908, 8.509, 10.184], [7.718, 3.98, 10.966], [8.955, 5.122, 11.19], [0.946, 1.65, 8.44], [9.349, 7.322, 9.184], [2.76, 8.645, 8.209], [5.922, 1.188, 9.67], [6.134, 4.276, 11.363], [8.089, 6.135, 5.572], [7.242, 4.876, 6.218], [7.022, 9.387, 11.73], [4.515, 1.993, 9.797], [3.543, 1.745, 13.437], [6.336, 0.711, 5.316], [4.708, 8.064, 10.802], [2.825, 6.066, 10.774], [6.229, 2.314, 7.355], [5.963, 2.158, 17.724], [10.296, 0.342, 17.27], [0.662, 1.818, 6.829], [0.393, 9.435, 6.222], [3.767, 2.085, 8.29], [6.037, 2.273, 5.758], [2.039, 2.406, 6.253], [8.977, 3.139, 8.027], [6.831, 1.205, 8.356], [0.698, 0.133, 11.366], [0.237, 0.528, 5.923], [6.647, 10.227, 7.735], [4.456, 2.57, 5.617], [3.451, 2.866, 6.872], [8.647, 9.09, 11.684], [1.895, 8.942, 5.78], [1.758, 4.86, 11.184], [9.952, 2.892, 6.744], [6.951, 3.549, 5.246], [3.434, 4.455, 7.154], [9.718, 8.455, 5.629], [8.378, 7.651, 6.164], [5.025, 3.306, 10.628], [1.928, 3.707, 10.04], [3.227, 8.516, 6.635], [9.23, 8.265, 12.937], [8.429, 5.813, 12.542], [4.52, 9.899, 12.666], [3.613, 6.975, 6.308], [6.045, 4.436, 12.991], [5.624, 5.72, 10.826], [6.135, 9.835, 6.237], [8.808, 5.974, 9.837], [0.512, 7.299, 9.073], [9.9, 6.945, 16.588], [0.296, 9.447, 7.835], [5.799, 5.492, 6.612], [8.988, 1.26, 16.877], [1.256, 9.609, 10.235], [1.454, 0.043, 22.224], [5.289, 8.798, 21.745], [9.109, 5.056, 17.936], [0.086, 0.047, 23.697], [1.057, 6.913, 20.0], [9.291, 1.793, 23.325], [1.453, 7.043, 22.223], [9.291, 8.792, 23.327], [6.601, 5.258, 18.096], [1.271, 5.164, 17.888], [8.991, 7.599, 19.117], [8.38, 1.495, 18.416], [5.334, 7.046, 23.703], [6.94, 6.02, 13.837], [8.146, 0.043, 23.753], [5.205, 5.447, 19.579], [2.566, 1.793, 21.941], [10.446, 5.099, 19.591], [3.428, 5.106, 14.912], [4.077, 3.568, 19.665], [0.086, 7.046, 23.698], [8.146, 3.544, 23.751], [4.038, 8.792, 23.328], [6.702, 7.044, 22.229], [5.185, 10.136, 15.82], [0.038, 5.299, 21.74], [3.08, 8.983, 15.083], [7.814, 1.794, 21.941], [6.919, 8.587, 17.67], [9.058, 10.108, 19.901], [7.75, 3.513, 18.317], [1.453, 3.544, 22.224], [7.347, 8.834, 19.577], [8.145, 7.042, 23.754], [5.334, 0.045, 23.702], [7.815, 5.294, 21.94], [0.957, 3.446, 15.218], [5.277, 1.799, 19.6], [7.816, 8.793, 21.941], [5.334, 3.545, 23.703], [4.038, 5.293, 23.329], [1.548, 8.769, 18.211], [1.41, 3.861, 20.101], [4.039, 1.792, 23.33], [1.775, 0.285, 17.823], [6.541, 7.055, 20.146], [0.039, 8.798, 21.741], [5.288, 5.298, 21.746], [3.842, 6.928, 19.667], [0.086, 3.545, 23.696], [2.893, 3.544, 23.751], [7.956, 8.124, 15.348], [3.65, 1.068, 18.539], [10.023, 1.484, 19.684], [6.572, 3.451, 20.048], [6.703, 0.042, 22.23], [6.363, 0.092, 20.067], [9.264, 3.422, 19.802], [3.503, 2.805, 16.462], [2.894, 0.043, 23.752], [2.476, 6.917, 18.335], [0.038, 1.798, 21.739], [2.567, 8.794, 21.937], [1.105, 0.091, 20.0], [9.29, 5.293, 23.326], [6.702, 3.544, 22.229], [5.287, 1.799, 21.745], [2.622, 3.518, 18.324], [3.036, 7.662, 13.637], [2.893, 7.043, 23.751], [0.045, 8.739, 19.647], [2.566, 5.294, 21.939], [1.884, 0.003, 12.503], [5.889, 7.587, 13.174], [6.067, 6.345, 15.736], [1.116, 8.986, 15.118], [4.543, 1.178, 16.732], [2.264, 6.068, 13.782], [9.072, 2.878, 16.549], [10.157, 4.812, 16.009], [6.92, 9.54, 16.004], [8.034, 0.469, 15.884], [2.79, 0.292, 16.136], [0.553, 6.11, 14.482], [9.647, 10.394, 11.744], [3.365, 7.584, 16.52], [4.391, 5.999, 16.176], [2.756, 3.194, 14.592], [0.126, 5.022, 11.376], [8.348, 5.36, 15.312], [1.09, 2.147, 18.348], [7.871, 6.707, 17.02], [2.273, 4.51, 12.708], [10.029, 7.898, 14.757]]}, "structure_after_r2SCAN": {"cell_angstrom": [10.5, 10.5, 29.0], "elements": "O O Si Si O O O O O Si O O O Si Si Si O O Si O Si O O Si O Si O Si O O O O O O O Si Si O Si O Si Si Si O O O Si Si O Si O O O O Si O O Si O O O O O O Si O O O O O Si O Hf O O O O Hf Hf Hf O O O O O Hf O Hf O Hf O O O O Hf Hf O O Hf O O O Hf Hf Hf O O O O Hf O O Hf O O Hf Hf O O O O O O O O Hf O Hf O O O O Hf O O O Hf Hf O Hf O O Hf O O O O O Ga Ga O Zr Ga O O O O O Ga Zr O O O Zr O Zr", "tags": "0101110001010011111010110011101101100000001000010100000110111011010100112212122211112121211122221212111212221122211211221221111211121221222112121111111111111111111111", "positions_angstrom": [[4.548, 9.423, 6.288], [9.891, 3.503, 9.318], [1.286, 8.733, 8.897], [0.721, 2.633, 9.684], [3.537, 4.819, 17.632], [3.556, 1.089, 10.758], [8.358, 1.677, 8.458], [8.595, 7.397, 7.751], [8.01, 4.345, 7.563], [4.336, 6.526, 10.274], [7.079, 8.586, 5.798], [0.657, 1.718, 10.991], [4.397, 6.359, 8.675], [4.321, 5.8, 7.178], [5.537, 8.668, 12.031], [3.418, 0.507, 12.271], [8.921, 8.542, 10.162], [7.7, 3.989, 10.935], [8.924, 5.136, 11.185], [0.946, 1.65, 8.44], [9.348, 7.335, 9.182], [2.76, 8.645, 8.209], [5.924, 1.176, 9.67], [6.105, 4.24, 11.32], [8.089, 6.135, 5.572], [7.242, 4.876, 6.218], [7.019, 9.334, 11.728], [4.504, 1.965, 9.777], [3.615, 1.649, 13.386], [6.336, 0.711, 5.316], [4.711, 8.041, 10.754], [2.813, 6.042, 10.751], [6.229, 2.314, 7.355], [5.608, 1.704, 17.499], [9.914, -0.16, 16.913], [0.662, 1.818, 6.829], [0.393, 9.435, 6.222], [3.767, 2.085, 8.29], [6.037, 2.273, 5.758], [2.039, 2.406, 6.253], [8.977, 3.139, 8.027], [6.831, 1.205, 8.356], [0.677, 0.136, 11.359], [0.237, 0.528, 5.923], [6.647, 10.227, 7.735], [4.456, 2.57, 5.617], [3.451, 2.866, 6.872], [8.65, 9.092, 11.671], [1.895, 8.942, 5.78], [1.725, 4.844, 11.097], [9.952, 2.892, 6.744], [6.951, 3.549, 5.246], [3.434, 4.455, 7.154], [9.718, 8.455, 5.629], [8.378, 7.651, 6.164], [4.995, 3.304, 10.559], [1.902, 3.714, 9.947], [3.227, 8.516, 6.635], [9.259, 8.258, 12.903], [8.402, 5.811, 12.554], [4.486, 9.82, 12.593], [3.613, 6.975, 6.308], [5.975, 4.343, 12.937], [5.612, 5.709, 10.832], [6.135, 9.835, 6.237], [8.773, 6.008, 9.848], [0.512, 7.299, 9.073], [9.694, 6.548, 16.49], [0.296, 9.447, 7.835], [5.799, 5.492, 6.612], [8.625, 0.82, 16.585], [1.245, 9.614, 10.233], [1.038, -0.462, 21.99], [4.873, 8.292, 21.51], [8.798, 4.591, 17.746], [-0.33, -0.458, 23.462], [0.65, 6.417, 19.773], [8.875, 1.288, 23.09], [1.038, 6.538, 21.988], [8.875, 8.286, 23.092], [6.276, 4.791, 17.866], [0.962, 4.66, 17.695], [8.582, 7.125, 18.877], [8.044, 1.016, 18.14], [4.918, 6.541, 23.468], [6.83, 5.937, 13.787], [7.73, -0.462, 23.518], [4.85, 4.95, 19.36], [2.15, 1.288, 21.706], [10.098, 4.579, 19.377], [3.221, 4.825, 14.836], [3.693, 3.081, 19.472], [-0.329, 6.541, 23.463], [7.73, 3.039, 23.517], [3.622, 8.287, 23.094], [6.287, 6.538, 21.995], [4.871, 9.669, 15.658], [-0.377, 4.794, 21.505], [2.994, 8.62, 15.022], [7.398, 1.288, 21.706], [6.61, 8.184, 17.445], [8.678, 9.627, 19.652], [7.402, 3.043, 18.068], [1.038, 3.038, 21.989], [6.952, 8.384, 19.358], [7.729, 6.537, 23.519], [4.918, -0.46, 23.467], [7.399, 4.789, 21.705], [0.698, 3.103, 15.01], [4.88, 1.326, 19.371], [7.401, 8.288, 21.706], [4.919, 3.04, 23.469], [3.622, 4.788, 23.095], [1.22, 8.302, 18.044], [1.001, 3.28, 19.882], [3.623, 1.287, 23.095], [1.367, -0.217, 17.485], [6.149, 6.573, 19.904], [-0.376, 8.292, 21.506], [4.872, 4.793, 21.511], [3.429, 6.399, 19.535], [-0.33, 3.04, 23.461], [2.478, 3.039, 23.517], [7.779, 7.688, 15.173], [3.24, 0.663, 18.304], [9.659, 1.013, 19.442], [6.186, 2.966, 19.808], [6.287, -0.463, 21.995], [5.962, -0.387, 19.837], [8.867, 2.93, 19.58], [3.211, 2.456, 16.279], [2.478, -0.462, 23.517], [2.137, 6.448, 18.144], [-0.377, 1.293, 21.504], [2.151, 8.288, 21.702], [0.707, -0.39, 19.751], [8.874, 4.788, 23.091], [6.286, 3.039, 21.995], [4.872, 1.294, 21.511], [2.27, 2.994, 18.11], [2.869, 7.426, 13.491], [2.477, 6.538, 23.516], [-0.335, 8.254, 19.411], [2.15, 4.788, 21.704], [1.86, -0.006, 12.496], [5.798, 7.57, 13.177], [5.838, 6.119, 15.632], [1.002, 8.597, 15.209], [4.214, 0.8, 16.498], [2.108, 5.84, 13.717], [8.736, 2.444, 16.309], [9.909, 4.423, 15.836], [6.626, 9.067, 15.754], [7.632, 0.069, 15.595], [2.539, -0.019, 15.892], [0.395, 5.801, 14.394], [9.623, 10.415, 11.735], [3.179, 7.191, 16.449], [4.228, 5.612, 16.121], [2.536, 2.964, 14.419], [0.103, 5.052, 11.33], [8.103, 5.004, 15.196], [0.699, 1.637, 18.054], [7.652, 6.302, 16.922], [2.194, 4.339, 12.585], [9.912, 7.584, 14.69]]}, "run_times": ["melt and quench of 2 cells with the learned potential PET-MAD, 64 runs (166 atoms): 2,154 to 4,766 s each on 4 vCPUs (AMD EPYC, Intel Xeon).", "r²SCAN relaxation, 128 runs (166 atoms): 99 to 749 s each on 16 vCPUs (AMD EPYC, Intel Xeon).", "HSE06 single point, 4 runs (166 atoms): 464 to 892 s each on 16 vCPUs (AMD EPYC, Intel Xeon)."]}